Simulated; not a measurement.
{"material": "amorphous SiO₂/largely crystalline HfO₂ with an oxide layer of 50% Ra and 50% Yb", "family": "dipole layers between amorphous silica and largely crystalline hafnia", "design": {"dopant": "Yb", "codopant": "Ra", "share": 50}, "added_cations_1e14_per_cm2": {"Ra": 3.63, "Yb": 3.63}, "method": "Learned potentials made this structure. NEP89 quenched the two films, and PET-MAD relaxed them, and then, with every mass set to 25 u, melted the middle of the stack at 5000 K, held it at 3200 K for 4.5 ps, cooled it to 1400 K in 9 ps and then to 100 K, and relaxed it. r²SCAN in VASP at 420 eV (PAW, Γ point, dipole correction) then relaxed it for up to 12 steps, towards 0.12 eV/Å. Atoms tagged 0 stayed where the potentials put them, and those tagged 2 moved as one body. A threshold shift is the vacuum step of a blank, which is the same stack with a layer of HfO₂, less this stack's. The learned potential is poor for open 4f shells, so it melted Lu in place of Yb, and only the DFT relaxation tells the two apart. There Yb is trivalent, with its 4f electrons held in the core, so their levels are left out of the gap. Our DFT code has no PAW file of Eu, Gd or Yb with 4f in the core, so VASP calculated these cells. The undoped ones are our DFT code's.", "check_against_measurements": "This method missed its check: for six elements, differences between mean shifts were 0.32 V off, where 0.25 was allowed and predicting no change gives 0.44. That supports a large change's direction, and not its size. The other quantities are unchecked. No measured shift was compared for Ra. No measured shift was compared for Yb.", "limits": "There is no silicon channel, gate metal or fixed charge, and the layer was put at the interface by hand. The potentials have no explicit long-range electrostatics. PET-MAD's energies favour large dipoles more than r²SCAN's do, so it probably exaggerates differences between layers. The slab's free faces can set its gap. The melt's height is fixed by an assumed volume for each oxide, which the added thickness mostly repeats.", "note": "This is one small glass. Its step scatters from glass to glass by 0.6 to 1.2 V, depending on the layer, so only the mean of many is a prediction. A state's shares are of its weight inside VASP's PAW spheres, and another division would give other shares.", "zero_of_the_shifts": "The blank only adds HfO₂ to HfO₂, which should shift nothing, yet its vacuum step lies 0.26 ± 0.05 V from that of the stack with no layer, for an unknown cause. So the zero of these shifts is unsure by about that much, and those from the blank were mostly more negative than the measured ones.", "threshold_shift_of_all_cells_V": {"mean": -0.791, "standard_error": 0.085, "cells": 128, "mean_from_the_stack_with_no_layer": -0.526}, "r2SCAN": {"vacuum_step_hafnia_less_silica_eV": -1.136, "slab_gap_eV": 3.88, "highest_filled_state_shares": {"Si": 0.0, "O": 0.82, "Hf": 0.02, "Yb": 0.09, "Ra": 0.08}, "lowest_empty_state_shares": {"Si": 0.0, "O": 0.14, "Hf": 0.86, "Yb": 0.0, "Ra": 0.0}, "threshold_shift_V": -0.946, "largest_force_left_eV_per_angstrom": 0.242, "dopants": {"Ra": {"effective_coordination_number": 6.55, "oxygen_bond_angstrom": 2.858, "share_of_its_oxygens_on_Si": 0.43, "share_of_its_oxygens_on_Hf": 0.48}, "Yb": {"effective_coordination_number": 4.6, "oxygen_bond_angstrom": 2.154, "share_of_its_oxygens_on_Si": 0.53, "share_of_its_oxygens_on_Hf": 0.35}}, "Si_O_Si_bridges": 44, "oxygens_on_one_Si": 8, "O_O_bonds": 0}, "structure_from_the_learned_potentials": {"cell_angstrom": [10.5, 10.5, 30.0], "elements": "Si Si Si O O Si O Si O O O O O Si O Si O Si O O O Si O O Si O O O O O Si Si Si O Si Si O Si O O O O Si O Si O O O O O Si Si O O O Si Si O O O Si O O Si O O O O O O O O Hf O O O Hf O O O O O O O O O O O Hf Hf O O O O Hf O Hf Hf Hf Hf Hf O O O O Hf O Hf O Hf Hf O O O O Hf O O Hf O Hf Hf Hf O O Hf Hf O Hf Hf O O O O Hf O O O O O O O O O O O Yb Yb Ra O Ra O O Ra O O Ra O O Yb O Yb", "tags": "100000100111101010100010000011111100110000011010001111111110111101101000122212212212222111111221112121211212122211211122211221112212212111221221111111111111111111", "positions_angstrom": [[4.168, 7.652, 11.661], [4.351, 6.326, 9.034], [2.448, 8.462, 8.185], [2.838, 4.144, 6.345], [7.627, 9.33, 5.487], [5.653, 1.527, 7.935], [5.166, 0.713, 9.267], [7.677, 0.293, 6.182], [6.146, 0.677, 6.615], [7.669, 2.618, 14.454], [8.145, 9.273, 15.247], [3.821, 6.496, 10.538], [6.669, 5.851, 14.422], [7.079, 5.138, 6.288], [7.93, 8.416, 12.77], [1.261, 4.443, 6.595], [0.808, 6.048, 10.271], [0.442, 7.311, 6.536], [4.307, 9.173, 10.961], [1.574, 8.473, 6.802], [0.241, 3.421, 5.794], [9.214, 2.897, 6.11], [9.566, 5.735, 12.368], [8.537, 1.519, 5.451], [8.112, 7.9, 6.118], [5.745, 7.101, 8.876], [7.882, 7.853, 7.738], [10.353, 6.924, 7.987], [9.519, 4.206, 10.252], [1.703, 3.564, 10.462], [0.193, 7.413, 9.537], [9.623, 1.217, 11.378], [9.459, 8.678, 12.142], [0.064, 8.118, 13.15], [7.291, 6.694, 8.728], [4.309, 4.074, 7.024], [5.812, 2.342, 12.386], [7.146, 9.27, 13.935], [3.362, 9.729, 8.533], [4.557, 2.524, 7.336], [8.149, 4.062, 5.726], [8.451, 0.153, 7.6], [8.473, 1.536, 8.468], [9.72, 8.167, 10.597], [3.928, 10.381, 9.896], [7.405, 5.312, 7.879], [1.424, 8.445, 9.441], [3.285, 7.091, 8.1], [7.002, 2.208, 8.538], [9.685, 7.836, 5.683], [6.122, 5.628, 12.934], [8.595, 5.261, 11.2], [8.076, 6.378, 10.092], [2.997, 7.572, 12.74], [8.486, 2.161, 12.04], [7.246, 1.96, 13.044], [4.515, 3.024, 13.121], [9.262, 1.16, 9.821], [7.115, 0.367, 13.478], [4.376, 4.826, 8.458], [2.087, 2.188, 11.243], [7.159, 4.861, 11.906], [0.633, 1.685, 11.736], [0.561, 4.478, 9.755], [0.984, 4.418, 8.215], [2.86, 0.968, 10.499], [4.446, 2.412, 14.606], [9.368, 2.627, 7.708], [9.752, 1.279, 17.001], [7.318, 6.586, 5.553], [1.026, 5.926, 5.957], [5.529, 4.662, 6.098], [1.327, 9.77, 20.458], [3.888, 6.435, 22.726], [6.376, 1.189, 24.486], [3.889, 9.935, 22.728], [6.747, 2.922, 20.368], [6.418, 6.436, 22.529], [1.171, 6.431, 22.55], [5.314, 4.67, 20.875], [6.375, 4.687, 24.483], [3.576, 1.181, 24.546], [5.347, 1.214, 20.81], [8.816, 8.183, 24.549], [1.13, 4.682, 24.506], [6.376, 8.192, 24.479], [9.145, 2.928, 22.734], [7.763, 4.926, 20.071], [6.784, 10.031, 20.445], [3.998, 8.225, 19.141], [5.24, 8.2, 20.851], [8.078, 7.54, 17.596], [5.317, 6.421, 18.883], [6.418, 9.942, 22.525], [2.427, 6.432, 24.129], [4.486, 8.506, 17.137], [1.348, 6.458, 20.361], [9.362, 4.563, 18.832], [10.263, 1.18, 23.029], [9.424, 1.169, 18.951], [7.668, 9.933, 24.114], [2.768, 6.541, 18.776], [1.172, 9.933, 22.548], [5.67, 9.029, 14.554], [2.528, 4.788, 20.574], [2.427, 2.931, 24.129], [5.523, 9.939, 18.892], [10.26, 4.68, 23.032], [7.778, 8.106, 20.432], [7.668, 6.433, 24.116], [2.427, 9.932, 24.13], [9.145, 9.931, 22.732], [0.106, 9.776, 18.868], [2.975, 10.188, 19.384], [6.42, 2.931, 22.526], [1.342, 3.104, 20.485], [5.433, 2.999, 18.832], [8.14, 2.805, 18.808], [7.668, 2.93, 24.115], [3.576, 8.182, 24.545], [5.007, 4.685, 23.01], [3.982, 4.763, 19.1], [6.517, 6.451, 20.472], [1.172, 2.927, 22.547], [3.891, 2.934, 22.73], [9.248, 8.23, 19.047], [4.244, 1.199, 18.848], [3.795, 4.546, 17.128], [5.006, 8.186, 23.008], [5.008, 1.185, 23.009], [2.504, 8.116, 20.66], [1.131, 8.184, 24.506], [8.814, 4.68, 24.547], [9.061, 4.659, 16.936], [10.261, 8.183, 23.031], [10.366, 6.451, 18.888], [0.35, 1.194, 20.728], [0.248, 3.05, 18.788], [1.132, 1.184, 24.506], [8.818, 1.179, 24.548], [10.484, 8.16, 20.892], [9.146, 6.432, 22.737], [3.574, 4.684, 24.544], [3.637, 1.16, 16.974], [2.914, 2.636, 19.34], [1.402, 5.606, 14.579], [6.633, 9.058, 17.14], [8.377, 0.9, 15.578], [6.474, 3.889, 16.476], [6.501, 0.694, 16.457], [3.731, 6.763, 15.351], [0.0, 4.67, 20.859], [9.517, 10.288, 12.083], [9.24, 6.525, 15.188], [5.555, 7.047, 12.304], [3.073, 2.664, 12.445], [1.767, 3.235, 16.288], [4.774, 4.637, 13.091], [8.09, 10.027, 18.689], [1.169, 6.394, 12.696], [7.95, 1.176, 20.649], [4.749, 0.461, 15.407]]}, "structure_after_r2SCAN": {"cell_angstrom": [10.5, 10.5, 30.0], "elements": "Si Si Si O O Si O Si O O O O O Si O Si O Si O O O Si O O Si O O O O O Si Si Si O Si Si O Si O O O O Si O Si O O O O O Si Si O O O Si Si O O O Si O O Si O O O O O O O O Hf O O O Hf O O O O O O O O O O O Hf Hf O O O O Hf O Hf Hf Hf Hf Hf O O O O Hf O Hf O Hf Hf O O O O Hf O O Hf O Hf Hf Hf O O Hf Hf O Hf Hf O O O O Hf O O O O O O O O O O O Yb Yb Ra O Ra O O Ra O O Ra O O Yb O Yb", "tags": "100000100111101010100010000011111100110000011010001111111110111101101000122212212212222111111221112121211212122211211122211221112212212111221221111111111111111111", "positions_angstrom": [[4.181, 7.657, 11.652], [4.351, 6.326, 9.034], [2.448, 8.462, 8.185], [2.838, 4.144, 6.345], [7.627, 9.33, 5.487], [5.653, 1.527, 7.935], [5.17, 0.708, 9.259], [7.677, 0.293, 6.182], [6.146, 0.677, 6.615], [7.709, 2.685, 14.334], [8.164, 9.392, 15.216], [3.799, 6.502, 10.53], [6.612, 5.944, 14.418], [7.079, 5.138, 6.288], [7.972, 8.428, 12.771], [1.261, 4.443, 6.595], [0.819, 6.055, 10.248], [0.442, 7.311, 6.536], [4.311, 9.177, 10.949], [1.574, 8.473, 6.802], [0.241, 3.421, 5.794], [9.214, 2.897, 6.11], [9.604, 5.764, 12.347], [8.537, 1.519, 5.451], [8.112, 7.9, 6.118], [5.745, 7.101, 8.876], [7.882, 7.853, 7.738], [10.353, 6.924, 7.987], [9.515, 4.228, 10.236], [1.694, 3.558, 10.43], [0.192, 7.418, 9.536], [9.653, 1.24, 11.343], [9.48, 8.703, 12.111], [0.124, 8.176, 13.088], [7.291, 6.694, 8.728], [4.309, 4.074, 7.024], [5.832, 2.359, 12.28], [7.18, 9.35, 13.885], [3.362, 9.729, 8.533], [4.557, 2.524, 7.336], [8.149, 4.062, 5.726], [8.451, 0.153, 7.6], [8.473, 1.536, 8.468], [9.701, 8.174, 10.566], [3.929, 10.383, 9.894], [7.405, 5.312, 7.879], [1.422, 8.451, 9.435], [3.285, 7.091, 8.1], [7.002, 2.208, 8.538], [9.685, 7.836, 5.683], [6.12, 5.652, 12.926], [8.606, 5.28, 11.209], [8.07, 6.382, 10.088], [3.027, 7.598, 12.746], [8.501, 2.208, 11.926], [7.269, 2.004, 12.945], [4.552, 3.007, 13.075], [9.338, 1.157, 9.774], [7.208, 0.414, 13.369], [4.376, 4.826, 8.458], [2.103, 2.203, 11.228], [7.181, 4.878, 11.924], [0.653, 1.711, 11.761], [0.556, 4.49, 9.75], [0.984, 4.418, 8.215], [2.853, 0.972, 10.475], [4.482, 2.328, 14.524], [9.368, 2.627, 7.708], [9.803, 1.495, 16.894], [7.318, 6.586, 5.553], [1.026, 5.926, 5.957], [5.529, 4.662, 6.098], [1.427, 10.031, 20.35], [4.035, 6.69, 22.602], [6.522, 1.444, 24.361], [4.035, 10.189, 22.604], [6.869, 3.182, 20.258], [6.565, 6.69, 22.405], [1.318, 6.686, 22.426], [5.428, 4.948, 20.77], [6.522, 4.941, 24.359], [3.723, 1.436, 24.422], [5.486, 1.458, 20.728], [8.962, 8.438, 24.425], [1.277, 4.936, 24.382], [6.522, 8.446, 24.355], [9.292, 3.183, 22.61], [7.858, 5.183, 19.956], [6.907, 10.279, 20.342], [4.081, 8.507, 19.054], [5.339, 8.438, 20.754], [8.153, 7.726, 17.607], [5.412, 6.709, 18.764], [6.564, 10.197, 22.401], [2.574, 6.687, 24.005], [4.503, 8.893, 17.021], [1.457, 6.71, 20.23], [9.456, 4.794, 18.723], [10.41, 1.435, 22.905], [9.522, 1.407, 18.844], [7.815, 10.188, 23.989], [2.878, 6.823, 18.666], [1.319, 10.188, 22.424], [5.702, 9.12, 14.483], [2.61, 5.047, 20.416], [2.574, 3.185, 24.005], [5.625, 10.166, 18.825], [10.407, 4.934, 22.907], [7.885, 8.355, 20.356], [7.815, 6.688, 23.992], [2.574, 10.187, 24.006], [9.291, 10.186, 22.608], [0.214, 10.02, 18.768], [3.096, 10.448, 19.361], [6.567, 3.186, 22.402], [1.441, 3.352, 20.375], [5.542, 3.236, 18.767], [8.256, 3.043, 18.741], [7.815, 3.184, 23.991], [3.722, 8.437, 24.421], [5.153, 4.939, 22.886], [4.085, 5.022, 18.987], [6.622, 6.708, 20.343], [1.319, 3.181, 22.423], [4.037, 3.188, 22.606], [9.355, 8.469, 18.981], [4.345, 1.457, 18.804], [3.852, 4.707, 17.087], [5.152, 8.441, 22.883], [5.154, 1.439, 22.885], [2.596, 8.369, 20.543], [1.278, 8.438, 24.382], [8.961, 4.934, 24.423], [9.159, 4.82, 16.861], [10.408, 8.437, 22.907], [10.461, 6.695, 18.804], [0.445, 1.44, 20.637], [0.343, 3.28, 18.698], [1.278, 1.439, 24.382], [8.964, 1.434, 24.424], [10.598, 8.42, 20.791], [9.292, 6.687, 22.613], [3.721, 4.939, 24.42], [3.674, 1.379, 16.984], [3.043, 2.849, 19.353], [1.437, 5.67, 14.537], [6.725, 9.213, 17.094], [8.425, 1.014, 15.481], [6.513, 3.955, 16.363], [6.541, 0.807, 16.364], [3.814, 6.842, 15.387], [0.116, 4.922, 20.768], [9.529, 10.31, 12.028], [9.241, 6.693, 15.132], [5.581, 7.053, 12.238], [3.107, 2.705, 12.383], [1.71, 3.34, 16.201], [4.804, 4.624, 13.067], [8.199, 10.25, 18.589], [1.201, 6.421, 12.687], [8.063, 1.412, 20.534], [4.699, 0.439, 15.49]]}, "run_times": ["melt and quench of 2 cells with the learned potential PET-MAD, 64 runs (162 atoms): 2,057 to 6,083 s each on 4 vCPUs (AMD EPYC, Intel Xeon).", "r²SCAN relaxation in VASP, 128 runs (162 atoms): 1,213 to 7,098 s each on 16 vCPUs (AMD EPYC, Intel Xeon).", "HSE06 single point in VASP, 4 runs (162 atoms): 1,849 to 2,240 s each on 16 vCPUs (AMD EPYC, Intel Xeon)."]}